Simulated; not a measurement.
{"formula": "Ir3Ga", "space_group": "Imm2", "property": "relaxed structure and formation energy", "method": {"name": "r²SCAN", "program": "dft", "known_error": "On alloys and other crystals with few anions or none in our tests, it missed measured formation enthalpies by 0.05 eV per atom and volumes by 1.5% on average. Its competing phases and elements may have used any of our builds. Put on one zero, their energies agreed within 0.13 meV per atom in nine of ten, but about one magnetic run in fifty ended in another state."}, "notes": ["DFT took every step of the relaxation. No distortion of lower symmetry was looked for, except any that an order of spins or orbitals brings, so the crystal may be unstable against one.", "The values with spin–orbit coupling rest on a further run, with no atom moved. All the others leave it out.", "The hull is built from a list of measured and predicted phases of these elements, in the same method. Most of those were relaxed by a learned potential and then loosely by DFT, which in a few left the potential's cell as it was.", "In our tests the cohesive energies of 22 transition metals missed by 0.4 eV per atom on average, and a compound carries its elements' errors in proportion.", "The states at the Fermi level are averaged over about 0.1 eV.", "A label such as Ir1 counts that element's sites, in the structure's order.", "The formation energy is relative to fcc Ir and α-Ga."], "structure": {"cell": {"a": 2.748, "b": 8.701, "c": 4.74}, "sites": [["Ir", "2a", 0, 0, 0], ["Ir", "4d", 0, 0.2466, 0.3381], ["Ga", "2b", 0, 0.5, 0.0022]], "relaxed_in": "r²SCAN", "before_relaxation": {"source": "a calculated one from the Alexandria database", "space_group": "Imm2", "cell": {"a": 2.774, "b": 8.754, "c": 4.795}, "sites": [["Ir", "2a", 0, 0, 0], ["Ir", "4d", 0, 0.2471, 0.3364], ["Ga", "2b", 0, 0.5, 0.0012]]}}, "values": {"formation_energy_eV_per_atom": -0.15, "energy_above_hull_meV_per_atom": 71, "cohesive_energy_eV_per_atom": 6.2, "band_gap_eV": 0.0, "states_at_fermi_level_per_eV_per_atom": 0.78, "unenhanced_sommerfeld_coefficient_mJ_per_K2_per_mol_of_atoms": 1.85, "density_g_per_cm3": 18.94, "volume_Å3_per_atom": 14.16, "magnetic_order": "none", "formation_energy_with_spin_orbit_eV_per_atom": -0.144, "band_gap_with_spin_orbit_eV": 0.0, "states_at_fermi_level_with_spin_orbit_per_eV_per_atom": 0.75, "dimensions_of_bonding": 3, "is_polar": true, "nearest_neighbours_Å": {"Ir–Ga": 2.66, "Ir–Ir": 2.68}, "neighbours": {"Ir1": "8 Ir (2 at 2.68, 4 at 2.71 and 2 at 2.75 Å) and 4 Ga (2 at 2.73 and 2 at 2.75 Å) [anticuboctahedron]", "Ir2": "3 Ga (2 at 2.66 and 1 at 2.72 Å) and 9 Ir at 2.68 to 2.75 Å [anticuboctahedron]", "Ga": "10 Ir at 2.66 to 2.75 Å and 2 Ga at 2.75 Å [anticuboctahedron]"}, "lowest_mixture_of_other_formulas": [{"formula": "IrGa", "space_group": "C2/m", "share_of_atoms": 0.5, "formation_energy_eV_per_atom": -0.441, "structure_is_by_analogy": true}, {"formula": "Ir", "share_of_atoms": 0.5}], "energy_above_that_mixture_meV_per_atom": 71, "lower_form_from_a_second_start": {"space_group": "Imm2", "cell": {"a": 2.771, "b": 8.917, "c": 4.634}, "sites": [["Ir", "2a", 0, 0, 0], ["Ir", "4d", 0, 0.2652, 0.2745], ["Ga", "2b", 0, 0.5, -0.0356]]}}, "notes_on_the_results": {"notes": ["Started from a learned potential's guess instead, DFT relaxes the crystal into another form, with space group Imm2 and 14.31 Å³ per atom, which is 4 meV per atom lower.", "Neighbours in that form: Ir1 has 4 Ga (2 at 2.56 and 2 at 2.84 Å) and 8 Ir (2 at 2.69, 4 at 2.72 and 2 at 2.77 Å) [anticuboctahedron]. Ir2 has 3 Ga (1 at 2.54 and 2 at 2.88 Å) and 9 Ir at 2.69 to 2.77 Å [anticuboctahedron]. Ga has 10 Ir at 2.54 to 2.88 Å and 2 Ga at 2.77 Å [anticuboctahedron].", "The other values and the later notes are of the crystal, and not of that form.", "The IrGa in the mixture lies 11 meV per atom below a measured form, which is in space group Pm-3m (COD 1523837).", "Another structure of this formula, one built by analogy with a form of Rh₃Ga, in space group I4/mmm, lies 4 meV per atom below the crystal, which counts as a tie, and has nearly the same volume.", "No lower state came from starting with parallel or opposed spins."]}, "run_times": {"relaxation_and_ground_state": ["The learned potential PET-MAD, first guess at the structure, which DFT may not use (4 atoms): 9 s on 4 vCPUs (Intel Xeon).", "r²SCAN single point, 20 runs: from 10 s (4 atoms, 540 k-points, light settings) to 29 s (4 atoms, 540 k-points, spin-polarised, light settings) on 4 vCPUs (Intel Xeon), summing to 5.8 min.", "r²SCAN single point, 4 runs (8 atoms, 384 k-points, spin-polarised, light settings): 5 to 7 s each on 16 vCPUs (AMD EPYC), summing to 25 s.", "r²SCAN relaxation, 3 runs (4 atoms): from 12 s (240 k-points, 5 steps) to 26 s (800 k-points, 6 steps) on 4 vCPUs (Intel Xeon), summing to 61 s.", "r²SCAN relaxation, 2 runs (4 atoms): 11 s (3,645 k-points, 6 steps) and 16 s (3,888 k-points, 7 steps) on 16 vCPUs (AMD EPYC).", "r²SCAN single point with band energies (4 atoms, 784 k-points, bands at 588 k-points): 39 s on 4 vCPUs (Intel Xeon).", "r²SCAN single point with density of states (4 atoms, 3,087 k-points): 51 s on 4 vCPUs (Intel Xeon).", "r²SCAN+SOC single point with density of states (4 atoms, 3,087 k-points): 22 s on 16 vCPUs (AMD EPYC).", "Together these used 54 vCPU-minutes."]}}